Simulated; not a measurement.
{"formula": "Ba3SrI8", "space_group": "I4/mmm", "property": "orbital make-up of the electronic states", "method": {"name": "r²SCAN+rVV10, with Löwdin's projections of the states", "program": "our DFT code", "known_error": "In our tests on 61 crystals, our DFT code and VASP agreed within 0.05 eV on a centre and 1 point on a share nine times in ten, but another choice of orbitals often changes a share by 10 to 60% of itself, and typically moves a centre by 0.1 eV, or by 0.3 for an early metal's d and 0.7 for a metal's p."}, "notes": ["Our DFT code projects the states on free atoms' orbitals, made orthogonal by Löwdin's method, and our own script averages over energy, so counts and shares are approximate.", "A shell's centre is the mean energy of the middle 80% of its filled states, over all its element's atoms, and its marks are the means around their 10% and 90% points. Its count includes its share of the bonds, so a formally empty shell has one too.", "Energies are from the valence-band top, and states are counted down to −17 eV. A shell may have gaps between its marks, so its centre is a mean and needn't be a level. Weight in a distant band can pull a mark far out, and the centre too.", "The shares of the highest filled and the lowest empty state are means over any states that are degenerate with them. Those within 0.3 eV can differ, since a flatter band nearby can outweigh that state.", "The rest of the states lies in shells that aren't named, such as most elements' outer s, or in no orbital, as between the atoms. Most metals' empty p shells aren't projected on, so their neighbours' counts and shares take in part of that weight.", "The empty d shells of Ba and Sr are projected on for the shares, and not for the counts.", "The d shells of Ba and Sr are wide enough to take in part of the neighbours' states, so their weight in the filled states can be too high.", "These states are calculated without spin–orbit coupling, which would split Ba 5p and I 5p.", "The remaining notes are on the crystal's structure and ground state.", "The gap of a halide in r²SCAN+rVV10 is typically 25 to 35% too narrow, by our tests."], "values": {"filled_shells": {"Ba 5p": {"electrons_per_atom": 6.0, "centre_eV": -12.43, "lower_mark_eV": -12.7, "upper_mark_eV": -11.5}, "I 5p": {"electrons_per_atom": 5.7, "centre_eV": -1.38, "lower_mark_eV": -2.3, "upper_mark_eV": -0.4}}, "shares_within_0.3_eV_of_the_valence_band_top_percent": {"I 5p": 97, "Ba 5d": 2, "Sr 4d": 1, "the rest": 1}, "shares_within_0.3_eV_of_the_conduction_band_bottom_percent": {"Ba 5d": 67, "I 5p": 3, "Sr 4d": 2, "the rest": 29}, "shares_of_the_highest_filled_state_percent": {"I 5p": 99, "the rest": 1}, "shares_of_the_lowest_empty_state_percent": {"Ba 5d": 68, "I 5p": 1, "Sr 4d": 1, "the rest": 30}}, "structure": {"cell": {"a": 8.18, "c": 16.354}, "sites": [["Ba", "2a", 0, 0, 0], ["Ba", "4d", 0, 0.5, 0.25], ["Sr", "2b", 0, 0, 0.5], ["I", "16m", 0.2459, 0.2459, 0.3769]], "relaxed_in": "r²SCAN+rVV10", "starting_structure": "a calculated one from the Materials Project"}, "ground_state": {"method": "r²SCAN+rVV10", "program": "our DFT code", "energy_above_hull_meV_per_atom": 43, "magnetic_order": "none"}, "notes_on_the_results": {"notes": ["The highest energy at which Ba 5p holds most of the states is −12.35 eV, and the next band begins 0.45 eV above that."]}, "run_times": {"this_property": ["Our DFT code, r²SCAN+rVV10 single point with density of states, 2 runs (12 atoms, 4×4×4 k-mesh, 8×8×8 k-mesh for the density of states): 46 to 55 s each on 16 vCPUs (Intel Xeon).", "Of these, the runs added for the analysis of the shells (methods run: r²SCAN+rVV10) used 15 vCPU-minutes.", "Of these, the runs added for the analysis of the band edges (methods run: r²SCAN+rVV10) used 12 vCPU-minutes.", "A calculation may also rest on runs that weren't added for it."]}}